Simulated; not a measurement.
{"formula": "CoAs2O4", "space_group": "P4_2/m", "property": "relaxed structure and formation energy", "method": {"name": "r²SCAN+U (U = 2.3 eV on Co)", "program": "dft", "known_error": "On oxides and halides with a U in our tests, it missed measured formation enthalpies by 0.03 eV per atom and volumes by 1% on average. Its competing phases and elements may have used any of our builds. Put on one zero, their energies agreed within 0.13 meV per atom in nine of ten, but about one magnetic run in fifty ended in another state."}, "notes": ["A learned potential took the relaxation's first steps, and DFT finished it. No distortion of lower symmetry was looked for, except any that an order of spins or orbitals brings, so the crystal may be unstable against one.", "The hull is built from a list of measured and predicted phases of these elements, in the same method. Most of those were relaxed by a learned potential and then loosely by DFT, which in a few left the potential's cell as it was.", "The energies of the metals with a U, and of O₂, F₂ and Cl₂, each have a shift that is fitted to measured formation enthalpies.", "A label such as As1 counts that element's sites, in the structure's order.", "The formation energy is relative to Co's fitted energy, black As (not its usual form) and O₂'s fitted energy.", "Our list of phases has no other structure of this formula, so none was compared.", "In our tests on oxides, the gap in r²SCAN with a U missed measured ones by 0.5 eV on average, and was about as often too wide as too narrow.", "r²SCAN+U can choose the wrong magnetic order, or give one to a crystal that really has none.", "With a U, an order of the d orbitals can distort a crystal far more than it really does."], "caution": "Some of these results are doubtful; see the notes after them.", "structure": {"cell": {"a": 8.382, "c": 5.649}, "sites": [["Co", "4i", 0, 0.5, 0.2468], ["As", "4j", 0.1705, 0.1851, 0], ["As", "4j", 0.3266, 0.6897, 0], ["O", "4j", 0.1387, 0.39, 0], ["O", "4j", 0.3615, 0.8932, 0], ["O", "8k", 0.1815, 0.6859, 0.2492]], "relaxed_in": "r²SCAN+U (U = 2.3 eV on Co)", "before_relaxation": {"source": "a calculated one from the Materials Project", "space_group": "P4_2/mbc", "cell": {"a": 8.365, "c": 5.623}, "sites": [["Co", "4d", 0, 0.5, 0.25], ["As", "8h", 0.1693, 0.1872, 0], ["O", "8g", 0.1863, 0.6863, 0.25], ["O", "8h", 0.1359, 0.3943, 0]]}}, "values": {"formation_energy_eV_per_atom": -1.362, "energy_above_hull_meV_per_atom": 0, "band_gap_eV": 3.0, "gap_is_direct": true, "least_direct_gap_eV": 3.0, "density_g_per_cm3": 4.56, "volume_Å3_per_atom": 14.18, "magnetic_order": "antiferromagnetic", "kind_of_order_is_decided_in_this_method": true, "net_moment_μB_per_formula_unit": 0.0, "dimensions_of_bonding": 3, "is_polar": false, "nearest_neighbours_Å": {"As–O": 1.73, "Co–O": 2.04}, "neighbours": {"Co": "6 O (2 at 2.04, 2 at 2.05 and 2 at 2.18 Å) [CoO₆ octahedron, angles 84 to 95°]", "As1": "3 O (1 at 1.74 and 2 at 1.86 Å) [AsO₃ trigonal pyramid]", "As2": "3 O (1 at 1.73 and 2 at 1.86 Å) [AsO₃ trigonal pyramid]", "O1": "1 As at 1.74 Å and 2 Co at 2.04 Å", "O2": "1 As at 1.73 Å and 2 Co at 2.05 Å", "O3": "2 As at 1.86 Å (124° apart) and 1 Co at 2.18 Å"}, "shortest_distances_of_other_pairs_Å": {"Co–Co": 2.79}, "lowest_mixture_of_other_formulas": [{"formula": "Co2As2O5", "space_group": "P-1", "share_of_atoms": 0.643, "formation_energy_eV_per_atom": -1.346, "structure_is_from": "the Materials Project"}, {"formula": "As2O3", "space_group": "P2_1/c", "share_of_atoms": 0.357, "formation_energy_eV_per_atom": -1.354, "structure_is_from": "the Materials Project"}], "energy_above_that_mixture_meV_per_atom": -13}, "notes_on_the_results": {"notes": ["The crystal's structure is within 0.1 Å of space group P4_2/mbc.", "The crystal's relaxation began in space group P4_2/mbc with 28 atoms in the primitive cell, and didn't keep that symmetry.", "Through its 6 O, Co shares edges with 2 Co, and corners with 8 As. Through its 3 O, each As shares corners with 4 Co and 2 As (As–O–As 124°).", "Occupations of the d shells' natural orbitals, out of 1 for each spin, with U = 2.3 eV on Co: Co, majority 1.00 × 3, 0.99 × 2 and minority 0.99 × 2, 0.14, 0.10, 0.05.", "The electrons with a U may settle in several states, and this is the lowest that a search found in this cell. The orbitals with a U have less symmetry than the starting structure, and the atoms were free to follow.", "The band gap is direct, at Γ."]}, "run_times": {"relaxation_and_ground_state": ["The learned potential PET-OMat, first guess at the structure, which DFT may not use (28 atoms): 7 s on 4 vCPUs (AMD EPYC).", "r²SCAN+U single point, 2 runs (28 atoms, 24 k-points, spin-polarised): 51 to 59 s each on 4 vCPUs (AMD EPYC).", "r²SCAN+U search for the lowest filling of the orbitals, 3 runs (28 atoms, 8 k-points, spin-polarised, light settings): 43 s to 10 min each on 4 vCPUs (AMD EPYC), summing to 14 min.", "r²SCAN+U single point, 15 runs (28 atoms): from 12 s (16 k-points, light settings) to 38 s (24 k-points, spin-polarised) on 4 vCPUs (AMD EPYC), summing to 7.0 min.", "r²SCAN+U single point, 4 runs (56 atoms, 8 k-points, spin-polarised, light settings): 15 to 20 s each on 16 vCPUs (AMD EPYC), summing to 71 s.", "r²SCAN+U relaxation, 5 runs (28 atoms, spin-polarised): from 12 s (24 k-points, 2 steps) to 41 s (128 k-points, 3 steps) on 16 vCPUs (AMD EPYC), summing to 2.0 min.", "r²SCAN+U single point with band energies, 2 runs (28 atoms, 128 k-points, spin-polarised): 42 s (bands at 16 k-points) and 62 s (bands at 46 k-points) on 16 vCPUs (AMD EPYC).", "Together these used 2.9 vCPU-hours."]}}